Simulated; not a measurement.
{"formula": "RaRh4O8", "space_group": "R-3m", "property": "relaxed structure and formation energy", "method": {"name": "r²SCAN", "program": "dft", "known_error": "On oxides and halides in our tests, it missed measured formation enthalpies by 0.07 eV per atom and volumes by 1% on average."}, "notes": ["A learned potential took the relaxation's first steps, and DFT finished it. No distortion of lower symmetry was looked for, except any that an order of spins or orbitals brings, so the crystal may be unstable against one.", "The values with spin–orbit coupling rest on a further run, with no atom moved. All the others leave it out.", "The hull is built from a list of measured and predicted phases of these elements, in the same method. Most of those were relaxed by a learned potential and then loosely by DFT, which in a few left the potential's cell as it was.", "In our tests the cohesive energies of 22 transition metals missed by 0.4 eV per atom on average, and a compound carries its elements' errors in proportion.", "The states at the Fermi level are averaged over about 0.1 eV.", "A label such as Rh1 counts that element's sites, in the structure's order.", "The formation energy is relative to bcc Ra, fcc Rh and O₂ molecules.", "Our list of phases has no other structure of this formula, so none was compared.", "Nearly all the compounds of Ra from which the hull is built are copies of like elements' compounds, so a missing competing phase is likelier than usual.", "Radium has no stable isotope, so this crystal is radioactive."], "values": {"formation_energy_eV_per_atom": -1.26, "energy_above_hull_meV_per_atom": 57, "cohesive_energy_eV_per_atom": 4.8, "band_gap_eV": 0.0, "states_at_fermi_level_per_eV_per_atom": 0.49, "unenhanced_sommerfeld_coefficient_mJ_per_K2_per_mol_of_atoms": 1.16, "density_g_per_cm3": 6.2, "volume_Å3_per_atom": 15.77, "magnetic_order": "none", "list_of_orders": [{"order": "spins opposed in all of the Rh1–Rh1 pairs at 7.22 Å (0.2 μB on Rh)", "energy_meV_per_magnetic_atom": -14.9}, {"order": "no moments", "energy_meV_per_magnetic_atom": 0}], "formation_energy_with_spin_orbit_eV_per_atom": -1.264, "band_gap_with_spin_orbit_eV": 0.0, "states_at_fermi_level_with_spin_orbit_per_eV_per_atom": 0.5, "dimensions_of_bonding": 3, "is_polar": false, "nearest_neighbours_Å": {"Rh–O": 2.0, "Ra–O": 2.8}, "neighbours": {"Ra": "6 O at 2.80 Å", "Rh1": "6 O at 2.02 Å [RhO₆ octahedron, angles 82 to 98°]", "Rh2": "6 O (2 at 2.00 and 4 at 2.03 Å) [RhO₆ octahedron, angles 81 to 99°]", "O1": "3 Rh at 2.00 Å", "O2": "3 Rh (1 at 2.02 and 2 at 2.03 Å) and 1 Ra at 2.80 Å"}, "shortest_distances_of_other_pairs_Å": {"Rh–Rh": 3.07, "Ra–Rh": 3.61}, "lowest_mixture_of_other_formulas": [{"formula": "Ra3Rh14O28", "space_group": "P-1", "share_of_atoms": 0.911, "formation_energy_eV_per_atom": -1.284, "structure_is_by_analogy": true}, {"formula": "RaRhO3", "space_group": "P6_3/mmc", "share_of_atoms": 0.081, "formation_energy_eV_per_atom": -1.818, "structure_is_by_analogy": true}, {"formula": "Rh", "share_of_atoms": 0.008}], "energy_above_that_mixture_meV_per_atom": 57}, "structure": {"cell": {"a": 6.135, "c": 18.862}, "sites": [["Ra", "3a", 0, 0, 0], ["Rh", "3b", 0, 0, 0.5], ["Rh", "9d", 0.5, 0, 0.5], ["O", "6c", 0, 0, 0.2155], ["O", "18h", 0.1658, 0.8342, 0.5524]], "relaxed_in": "r²SCAN", "before_relaxation": {"source": "a guess, made by putting other elements into another crystal's structure, with its cell estimated from like compounds, by learned potentials and a fit to DFT's volumes", "space_group": "R-3m", "cell": {"a": 6.2, "c": 18.444}, "sites": [["Ra", "3a", 0, 0, 0], ["Rh", "3b", 0, 0, 0.5], ["Rh", "9d", 0.5, 0, 0.5], ["O", "6c", 0, 0, 0.2156], ["O", "18h", 0.1657, 0.8343, 0.5527]]}}, "notes_on_the_results": {"notes": ["Through its 6 O, Ra shares edges with 6 Rh, and corners with 6 Rh. Through its 6 O, Rh1 shares edges with 6 Rh, and corners with 6 Ra. Through its 6 O, Rh2 shares edges with 2 Ra and 6 Rh.", "The relaxed crystal is itself among the listed phases, one built by analogy with a form of BaRh₄O₈.", "This is the lowest state found from nine collinear starts. The list's distances and energies, per magnetic atom, are from rougher runs with fewer k-points, on the structure relaxed from parallel spins. With the two compared states relaxed and with the full k-points, none of them keeps its moments. The atoms that count as magnetic here are 1/4 of the Rh."]}, "run_times": {"relaxation_and_ground_state": ["The learned potential PET-MAD, first guess at the structure, which DFT may not use (13 atoms): 10 s on 4 vCPUs (Intel Xeon).", "r²SCAN single point, 12 runs: from 4 s (13 atoms, 108 k-points, light settings) to 38 s (13 atoms, 8×8×8 k-mesh) on 4 vCPUs, summing to 4.5 min.", "r²SCAN single point, 6 runs (spin-polarised): from 13 s (13 atoms, 108 k-points, light settings) to 82 s (26 atoms, 256 k-points) on 16 vCPUs, summing to 4.6 min.", "r²SCAN relaxation, 2 runs (13 atoms, 200 k-points, spin-polarised, 6 steps): 71 to 76 s each on 16 vCPUs (AMD EPYC).", "r²SCAN single point with band energies (13 atoms, 245 k-points, bands at 162 k-points): 17 s on 16 vCPUs (Intel Xeon).", "r²SCAN single point with density of states (13 atoms, 108 k-points, 864-point k-mesh for the density of states): 12 s on 16 vCPUs (Intel Xeon).", "r²SCAN+SOC single point with density of states (13 atoms, 108 k-points, 864-point k-mesh for the density of states): 87 s on 16 vCPUs (Intel Xeon).", "Together these used 2.7 vCPU-hours."]}}